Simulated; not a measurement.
{"formula": "MoCrMn4", "space_group": "F-43m", "property": "magnetocrystalline anisotropy and orbital moments", "method": {"name": "r²SCAN with spin–orbit coupling, in the projected form, by second variation, summed by tetrahedra, without the spins' canting", "program": "dft", "known_error": "On 20 ferromagnetic metals in our tests, given their measured structures and orders, it had the measured easy direction for 16 and the anisotropy constant within a factor of two for 10, but another order can reverse its sign. r²SCAN has no unique form for spins that can tilt. On 60 random magnets with small cells, in the DFT code but with smearing, older PAW data and coarser k-meshes, the spin–orbit part in its multicollinear form, which we trust less, differed from the projected form's by a median of 21%, and had the other sign for 6."}, "notes": ["The anisotropy is for 0 K, and includes the dipolar energy. We haven't tested the orbital moments against measurements.", "The remaining notes are on the crystal's structure and ground state.", "r²SCAN puts the magnetic metals Cr, Fe and Co too low in energy beside many of their compounds, so one that has been made can seem unstable, most of all where that element is among its competing phases.", "r²SCAN can give a metal moments that are too large, or that the real one lacks, and can choose the wrong order."], "caution": "The crystal's structure or ground state is in some doubt; see the notes after the results.", "values": {"anisotropy_constant_MJ_per_m3": 2.52, "anisotropy_energy_meV_per_magnetic_atom": 0.26, "easy_axis": "[1 0 −0.21]", "hard_axis": "[0.21 0 1]", "direction_is_clear_of_the_k_point_error": true, "orbital_moments_μB": {"spins along [1 0 −0.21]": {"Cr": -0.026, "Mn": 0.013}, "spins along b": {"Cr": -0.024, "Mn": 0.008}}}, "structure": {"cell": {"a": 6.916}, "sites": [["Mo", "4a", 0, 0, 0], ["Cr", "4c", 0.25, 0.25, 0.25], ["Mn", "16e", 0.6246, 0.6246, 0.6246]], "relaxed_in": "r²SCAN", "starting_structure": "a calculated one from the Alexandria database"}, "ground_state": {"method": "r²SCAN", "program": "dft", "energy_above_hull_meV_per_atom": 227, "magnetic_order": "antiferromagnetic"}, "notes_on_the_results": {"notes": ["In the calculated order, spins are opposed in 2/3 of the Mn–Mn pairs at 2.44 Å and in 2/3 at 2.45 Å. The real crystal's pattern can be another.", "Spin–orbit coupling is added to the collinear state by second variation. In r²SCAN the spin moments within atomic spheres are Cr ±3.06; Mn ±3.01 and ±2.98 μB. The magnetic atoms are taken to be those of Cr and Mn.", "The easiest direction is [1 0 −0.21]. Spins along b cost 0.260 meV per magnetic atom more, and along [0.21 0 1], the hardest, 0.278. The barrier between the first two is K = 2.52 MJ/m³, to within about 0.04 from the k-points and how they are summed. The order has less symmetry than the crystal, and this is for the domain whose spins are reversed by the shortest step along [011] and kept by that along [110].", "In meV per magnetic atom, the energy along b less that along [1 0 −0.21] is made of +0.252 from spin–orbit coupling in second variation with smearing, +0.009 from removing the smearing and +0.000 from the dipolar fields between the atoms (without a sample's shape). Half the change in each element's spin–orbit energy is Mo +0.226, Cr +0.008, Mn +0.019. That splits what two elements cause together equally between them, and would add up to the first part if second order were exact.", "Orbital moments are means over a site's atoms, projected on orthogonalised (Löwdin) atomic orbitals, in second variation, and positive where parallel to the atom's spin.", "The dipolar part is summed over the spin density of the run without spin–orbit coupling. It leaves out each atom's field on itself, taking an atom to be all the points that lie nearest to it.", "In its projected form, r²SCAN sees the spin density only along the direction that is being tested, so a tilt of the spins away from that direction has no exchange field. Symmetry lets the spins cant when they lie along some of these directions. The projected form leaves out the energy of that canting, which can exceed the whole anisotropy, and reverse its sign.", "The finest k-mesh has 2,048 points. The directions' energies are summed on it by tetrahedra, which have no smearing but converge more slowly with the k-mesh. The density, the spin and orbital moments and the elements' shares have a Gaussian smearing of 0.1 eV. The PAW data and the cutoff, of 528 eV, are the defaults of the DFT code.", "The remaining notes are on the crystal's structure and ground state.", "In its magnetic order, a distortion strains the crystal by up to 1.4% and shifts atoms by up to 0.09 Å, which is averaged out in the structure that is given."]}, "run_times": {"this_property": ["r²SCAN single point (12 atoms, 256 k-points, spin-polarised): 51 s on 8 vCPUs (Intel Xeon).", "NumPy and SciPy, dipolar sum over the spin density: 6 s on 8 vCPUs (Intel Xeon).", "r²SCAN single point with force-theorem magnetic anisotropy, continued from the converged state (12 atoms, 256 k-points, 2,048-point k-mesh for the non-self-consistent bands, spin-polarised): 9.9 min on 8 vCPUs (Intel Xeon).", "Together these used 87 vCPU-minutes."]}}